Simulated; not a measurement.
{"material": "amorphous SiO₂/largely crystalline HfO₂ with an oxide layer of 75% Sc and 25% P", "family": "dipole layers between amorphous silica and largely crystalline hafnia", "design": {"dopant": "P", "codopant": "Sc", "share": 75}, "added_cations_1e14_per_cm2": {"P": 1.81, "Sc": 5.44}, "method": "Learned potentials made this structure. NEP89 quenched the two films, and PET-MAD relaxed them, and then, with every mass set to 25 u, melted the middle of the stack at 5000 K, held it at 3200 K for 4.5 ps, cooled it to 1400 K in 9 ps and then to 100 K, and relaxed it. r²SCAN at 500 eV (PAW, Γ point, dipole correction) then relaxed it for up to 12 steps, towards 0.12 eV/Å. Atoms tagged 0 stayed where the potentials put them, and those tagged 2 moved as one body. The undoped stacks' and crystalline oxides' values were calculated beforehand in the DFT code, with the same PAW files. A threshold shift is the vacuum step of a blank, which is the same stack with a layer of HfO₂, less this stack's. In trials with P alone, no chain of bonds joined the silica to the hafnia in 3 of 16 cells. The shift of such a cell is that of two separate faces with the oxide between them, and not of a bonded gate stack.", "check_against_measurements": "This method missed its check: for six elements, differences between mean shifts were 0.32 V off, where 0.25 was allowed and predicting no change gives 0.44. That supports a large change's direction, and not its size. The other quantities are unchecked. No measured shift was compared for P. Measured with Sc alone, in other stacks: −0.05 V for a whole film of its oxide, with fixed charge taken out (Adachi et al., ECS Transactions 11(4), 157, 2007).", "limits": "There is no silicon channel, gate metal or fixed charge, and the layer was put at the interface by hand. The potentials have no explicit long-range electrostatics. PET-MAD's energies favour large dipoles more than r²SCAN's do, so it probably exaggerates differences between layers. The slab's free faces can set its gap. The melt's height is fixed by an assumed volume for each oxide, which the added thickness mostly repeats.", "note": "This is one small glass. Its step scatters from glass to glass by 0.6 to 1.2 V, depending on the layer, so only the mean of many is a prediction. A state's shares are as the DFT code divides it among the atoms, and another division would give other shares.", "zero_of_the_shifts": "The blank only adds HfO₂ to HfO₂, which should shift nothing, yet its vacuum step lies 0.26 ± 0.05 V from that of the stack with no layer, for an unknown cause. So the zero of these shifts is unsure by about that much, and those from the blank were mostly more negative than the measured ones. This layer's mean shift is negative from the blank and positive from the stack with no layer, so the calculation doesn't show which way it moves a threshold.", "threshold_shift_of_all_cells_V": {"mean": -0.219, "standard_error": 0.077, "cells": 128, "mean_from_the_stack_with_no_layer": 0.046}, "r2SCAN": {"vacuum_step_hafnia_less_silica_eV": -1.877, "slab_gap_eV": 3.979, "highest_filled_state_shares": {"O": 0.95, "Si": 0.02, "Hf": 0.0, "Sc": 0.02, "P": 0.0}, "lowest_empty_state_shares": {"O": 0.16, "Si": 0.0, "Hf": 0.04, "Sc": 0.8, "P": 0.0}, "threshold_shift_V": 0.201, "largest_force_left_eV_per_angstrom": 0.109, "dopants": {"P": {"effective_coordination_number": 3.91, "oxygen_bond_angstrom": 1.539, "share_of_its_oxygens_on_Si": 0.12, "share_of_its_oxygens_on_Hf": 0.25}, "Sc": {"effective_coordination_number": 4.72, "oxygen_bond_angstrom": 2.082, "share_of_its_oxygens_on_Si": 0.4, "share_of_its_oxygens_on_Hf": 0.6}}, "Si_O_Si_bridges": 41, "oxygens_on_one_Si": 14, "O_O_bonds": 0}, "structure_from_the_learned_potentials": {"cell_angstrom": [10.5, 10.5, 29.0], "elements": "O O O O Si O O Si Si Si O O Si O O O O Si Si O O O O O Si Si O Si O O O O O Si Si Si O Si Si Si Si O O O O O O Si O O O O O O O O O O Si Si Si O O Si O O Si O O O Si O O O Hf O O Hf O O O Hf O O Hf O Hf Hf O O O O Hf Hf Hf O O O Hf Hf O O O O O O O Hf Hf Hf Hf O O Hf Hf O O O O Hf O O Hf Hf O Hf O Hf O O O Hf O O O O O O Hf O O O O O O Sc O O O Sc O Sc O P Sc Sc O O O O O Sc P O O O", "tags": "0100101111100111011011101001101010000000011100100110101000010000011011102121121212222122211211122112222222111111122211111211211212121212222212111111111111111111111111", "positions_angstrom": [[6.782, 2.084, 7.438], [7.077, 7.304, 10.186], [2.41, 1.189, 8.236], [6.141, 0.869, 5.199], [0.386, 1.3, 15.384], [6.708, 7.78, 6.467], [6.546, 5.553, 12.044], [0.416, 1.213, 12.35], [9.938, 4.857, 9.73], [5.896, 6.623, 11.014], [2.528, 3.09, 12.185], [4.824, 8.987, 5.32], [7.979, 6.825, 6.885], [5.383, 2.89, 11.73], [4.782, 5.987, 10.004], [9.616, 6.34, 10.314], [10.348, 5.186, 8.12], [2.352, 0.505, 9.767], [8.637, 7.482, 9.798], [9.706, 1.882, 7.841], [1.255, 0.836, 10.97], [9.316, 8.784, 10.458], [8.656, 3.998, 10.322], [5.014, 4.557, 7.636], [6.35, 8.949, 12.789], [10.426, 5.354, 6.505], [1.465, 5.712, 6.053], [1.16, 3.945, 12.006], [2.122, 9.445, 9.303], [2.702, 5.34, 8.331], [0.81, 4.357, 10.461], [10.083, 3.88, 5.948], [10.462, 2.794, 12.333], [9.359, 0.531, 8.675], [7.016, 2.098, 5.826], [4.957, 0.007, 5.927], [5.346, 5.989, 5.377], [6.513, 0.741, 8.295], [1.21, 9.049, 7.959], [5.143, 7.518, 5.987], [9.977, 2.309, 6.294], [7.006, 8.065, 14.017], [9.746, 0.065, 12.495], [1.3, 5.237, 12.977], [9.336, 6.486, 6.01], [7.905, 10.429, 8.314], [3.727, 0.951, 10.492], [2.366, 6.455, 7.204], [0.948, 1.643, 5.96], [5.371, 7.862, 12.021], [6.055, 1.38, 9.711], [7.331, 5.355, 7.074], [9.815, 0.317, 16.112], [8.602, 1.874, 5.486], [4.059, 3.418, 9.611], [1.222, 7.476, 7.749], [6.362, 3.542, 5.425], [3.753, 7.246, 6.85], [2.174, 0.802, 6.64], [4.596, 8.172, 16.43], [5.979, 4.816, 6.355], [10.334, 9.829, 8.234], [5.356, 10.391, 7.524], [4.13, 4.898, 8.952], [1.809, 9.721, 6.611], [3.323, 9.139, 16.727], [4.789, 2.186, 10.382], [3.577, 0.885, 5.819], [9.108, 0.846, 10.244], [4.454, 5.151, 13.613], [8.844, 10.088, 11.262], [8.545, 7.534, 8.205], [7.749, 5.54, 21.975], [7.805, 1.533, 18.124], [2.497, 6.659, 22.272], [0.73, 4.363, 18.281], [7.694, 4.514, 14.006], [9.499, 1.408, 22.273], [2.759, 9.408, 19.511], [7.746, 8.066, 21.783], [6.067, 1.598, 20.109], [4.247, 4.076, 23.372], [4.239, 2.819, 21.788], [5.997, 8.032, 23.734], [2.496, 1.411, 22.273], [1.309, 6.918, 15.546], [5.999, 6.658, 22.266], [4.246, 9.325, 23.37], [2.5, 5.225, 23.801], [7.223, 0.585, 15.172], [9.361, 4.117, 20.031], [0.744, 8.066, 21.785], [9.586, 0.334, 18.325], [9.531, 5.502, 18.587], [4.272, 2.569, 19.534], [6.0, 5.224, 23.795], [0.745, 2.817, 21.79], [0.742, 9.615, 18.076], [2.5, 0.076, 17.777], [5.998, 1.408, 22.271], [9.498, 2.781, 23.743], [2.495, 8.033, 23.741], [5.997, 10.472, 23.798], [2.498, 10.474, 23.799], [4.247, 0.294, 21.979], [7.747, 2.816, 21.787], [5.844, 4.012, 19.237], [7.792, 8.288, 19.642], [7.667, 2.912, 19.573], [0.594, 2.914, 19.754], [4.226, 8.0, 19.707], [4.314, 0.983, 18.208], [8.036, 9.508, 17.848], [0.747, 9.321, 23.37], [7.748, 9.321, 23.368], [9.498, 10.471, 23.8], [2.635, 4.132, 15.253], [2.472, 6.948, 20.11], [9.751, 5.613, 16.318], [6.22, 5.657, 18.101], [9.63, 6.875, 20.13], [7.748, 0.291, 21.981], [1.793, 3.337, 16.806], [6.134, 6.041, 14.195], [9.496, 8.03, 23.738], [0.839, 8.269, 19.618], [2.445, 1.928, 20.189], [7.749, 4.074, 23.368], [5.96, 9.274, 19.537], [9.496, 5.224, 23.797], [5.966, 6.762, 20.089], [0.748, 4.073, 23.374], [9.491, 1.607, 20.089], [5.996, 2.784, 23.739], [4.684, 7.137, 17.794], [0.748, 0.29, 21.98], [0.749, 5.538, 21.981], [2.496, 2.783, 23.745], [9.499, 6.657, 22.268], [4.239, 8.068, 21.785], [9.522, 9.401, 19.872], [4.246, 5.542, 21.98], [1.912, 1.33, 16.139], [9.532, 8.028, 15.779], [3.288, 3.491, 18.072], [6.211, 0.187, 18.162], [7.352, 1.789, 13.009], [0.965, 1.024, 13.884], [10.341, 2.858, 15.665], [2.602, 5.852, 14.34], [8.013, 4.243, 17.856], [8.533, 4.094, 15.724], [7.853, 6.799, 18.271], [0.007, 7.004, 16.286], [7.52, 3.656, 11.98], [4.06, 3.229, 13.342], [0.295, 7.116, 17.845], [5.264, 2.011, 14.455], [0.741, 1.696, 18.206], [7.385, 9.648, 11.775], [5.64, 10.312, 13.393], [7.93, 9.301, 15.801], [6.398, 1.106, 13.986], [6.459, 5.471, 16.101], [4.463, 7.228, 15.12], [5.922, 9.115, 16.528]]}, "structure_after_r2SCAN": {"cell_angstrom": [10.5, 10.5, 29.0], "elements": "O O O O Si O O Si Si Si O O Si O O O O Si Si O O O O O Si Si O Si O O O O O Si Si Si O Si Si Si Si O O O O O O Si O O O O O O O O O O Si Si Si O O Si O O Si O O O Si O O O Hf O O Hf O O O Hf O O Hf O Hf Hf O O O O Hf Hf Hf O O O Hf Hf O O O O O O O Hf Hf Hf Hf O O Hf Hf O O O O Hf O O Hf Hf O Hf O Hf O O O Hf O O O O O O Hf O O O O O O Sc O O O Sc O Sc O P Sc Sc O O O O O Sc P O O O", "tags": "0100101111100111011011101001101010000000011100100110101000010000011011102121121212222122211211122112222222111111122211111211211212121212222212111111111111111111111111", "positions_angstrom": [[6.782, 2.084, 7.438], [7.093, 7.307, 10.127], [2.41, 1.189, 8.236], [6.141, 0.869, 5.199], [0.687, 1.031, 15.133], [6.708, 7.78, 6.467], [6.666, 5.416, 11.832], [0.477, 1.093, 12.222], [9.95, 4.771, 9.69], [5.952, 6.549, 10.927], [2.618, 2.969, 12.06], [4.824, 8.987, 5.32], [7.979, 6.825, 6.885], [5.434, 2.758, 11.726], [4.765, 6.003, 9.973], [9.576, 6.229, 10.322], [10.348, 5.186, 8.12], [2.4, 0.452, 9.711], [8.671, 7.423, 9.788], [9.706, 1.882, 7.841], [1.241, 0.76, 10.823], [9.378, 8.707, 10.463], [8.696, 3.847, 10.2], [5.014, 4.557, 7.636], [6.441, 8.817, 12.706], [10.426, 5.354, 6.505], [1.465, 5.712, 6.053], [1.247, 3.814, 11.899], [2.183, 9.396, 9.257], [2.702, 5.34, 8.331], [0.831, 4.243, 10.38], [10.083, 3.88, 5.948], [10.549, 2.676, 12.285], [9.359, 0.531, 8.675], [7.016, 2.098, 5.826], [4.957, 0.007, 5.927], [5.346, 5.989, 5.377], [6.513, 0.741, 8.295], [1.21, 9.049, 7.959], [5.143, 7.518, 5.987], [9.977, 2.309, 6.294], [7.262, 7.904, 13.799], [9.774, -0.015, 12.46], [1.419, 5.13, 12.824], [9.336, 6.486, 6.01], [7.905, 10.429, 8.314], [3.755, 0.896, 10.462], [2.366, 6.455, 7.204], [0.948, 1.643, 5.96], [5.43, 7.716, 12.008], [6.072, 1.379, 9.703], [7.331, 5.355, 7.074], [10.128, 0.013, 15.815], [8.602, 1.874, 5.486], [4.09, 3.419, 9.625], [1.222, 7.476, 7.749], [6.362, 3.542, 5.425], [3.753, 7.246, 6.85], [2.174, 0.802, 6.64], [4.887, 7.903, 16.144], [5.979, 4.816, 6.355], [10.334, 9.829, 8.234], [5.356, 10.391, 7.524], [4.13, 4.898, 8.952], [1.809, 9.721, 6.611], [3.642, 8.889, 16.452], [4.79, 2.154, 10.367], [3.577, 0.885, 5.819], [9.111, 0.811, 10.25], [4.661, 4.926, 13.396], [8.86, 10.021, 11.226], [8.545, 7.534, 8.205], [8.104, 5.178, 21.597], [8.166, 1.205, 17.79], [2.852, 6.297, 21.893], [1.089, 4.1, 17.97], [7.905, 4.296, 13.711], [9.854, 1.046, 21.894], [3.1, 9.095, 19.198], [8.102, 7.704, 21.404], [6.421, 1.261, 19.749], [4.602, 3.714, 22.993], [4.594, 2.457, 21.41], [6.353, 7.67, 23.356], [2.852, 1.048, 21.895], [1.632, 6.754, 15.264], [6.354, 6.296, 21.888], [4.602, 8.963, 22.991], [2.855, 4.863, 23.423], [7.366, 0.409, 15.142], [9.688, 3.78, 19.656], [1.099, 7.704, 21.407], [9.925, 0.002, 18.004], [9.85, 5.178, 18.217], [4.627, 2.231, 19.169], [6.356, 4.862, 23.417], [1.101, 2.454, 21.412], [1.102, 9.326, 17.765], [2.835, -0.168, 17.5], [6.354, 1.046, 21.893], [9.853, 2.418, 23.365], [2.85, 7.67, 23.363], [6.353, 10.11, 23.42], [2.854, 10.112, 23.421], [4.602, -0.069, 21.601], [8.102, 2.454, 21.409], [6.187, 3.667, 18.88], [8.125, 7.956, 19.271], [8.001, 2.579, 19.205], [0.929, 2.603, 19.398], [4.56, 7.702, 19.345], [4.686, 0.666, 17.857], [8.387, 9.176, 17.51], [1.102, 8.959, 22.992], [8.103, 8.958, 22.99], [9.854, 10.109, 23.421], [2.871, 3.921, 14.931], [2.82, 6.61, 19.737], [10.094, 5.328, 15.944], [6.525, 5.34, 17.772], [9.974, 6.522, 19.77], [8.104, -0.071, 21.603], [2.098, 3.081, 16.492], [6.338, 5.84, 13.926], [9.852, 7.667, 23.359], [1.181, 7.938, 19.261], [2.789, 1.539, 19.79], [8.104, 3.712, 22.99], [6.304, 8.949, 19.166], [9.852, 4.861, 23.419], [6.297, 6.425, 19.721], [1.104, 3.711, 22.996], [9.854, 1.269, 19.745], [6.352, 2.422, 23.361], [4.975, 6.821, 17.457], [1.104, -0.072, 21.602], [1.105, 5.176, 21.603], [2.852, 2.421, 23.366], [9.855, 6.295, 21.89], [4.594, 7.706, 21.407], [9.861, 9.055, 19.537], [4.602, 5.18, 21.602], [2.24, 1.071, 15.83], [9.799, 7.736, 15.412], [3.621, 3.16, 17.725], [6.564, -0.128, 17.757], [7.424, 1.59, 12.96], [1.233, 0.79, 13.625], [10.63, 2.577, 15.407], [2.857, 5.709, 14.032], [8.337, 3.923, 17.477], [8.819, 3.829, 15.373], [8.168, 6.468, 17.91], [0.294, 6.746, 15.938], [7.56, 3.445, 11.814], [4.11, 3.016, 13.325], [0.546, 6.85, 17.498], [5.383, 1.835, 14.453], [1.041, 1.416, 17.844], [7.373, 9.598, 11.655], [5.73, 10.118, 13.421], [8.234, 9.041, 15.466], [6.505, 0.926, 13.972], [6.711, 5.199, 15.793], [4.725, 7.02, 14.808], [6.246, 8.781, 16.25]]}, "run_times": ["melt and quench of 2 cells with the learned potential PET-MAD, 64 runs (166 atoms): 2,189 to 5,757 s each on 4 vCPUs (AMD EPYC, Intel Xeon).", "r²SCAN relaxation, 128 runs (166 atoms): 149 to 872 s each on 16 vCPUs (AMD EPYC, Intel Xeon).", "HSE06 single point, 4 runs (166 atoms): 520 to 951 s each on 16 vCPUs (AMD EPYC, Intel Xeon)."]}